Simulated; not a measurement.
{"formula": "Mg3Pd2Sn", "space_group": "P4/mmm", "property": "electric field gradients and quadrupole couplings", "method": {"name": "r²SCAN", "program": "our DFT code", "known_error": "In our tests on 74 crystals, 83 quadrupole couplings of various elements lay typically 10% from the measured ones, and within 25% four times in five, though small ones can be far off."}, "notes": ["The gradients are for atoms at rest. Vzz is the tensor's principal value of largest size. A coupling is the size of eQVzz/h, for the isotope's tabulated quadrupole moment Q (Stone, IAEA, INDC(NDS)-0833, 2021). A site's number counts its element's sites in the structure's order.", "Spin–orbit coupling is left out, which can move the gradients at and beside Sn. In our tests it moved some heavy elements' by next to nothing, and Bi's in Bi₂Se₃ by over half.", "The gradient at Pd is what is left of large parts that cancel. In our repeats of gradients over 0.3 × 10²¹ V/m² that passed our other checks, our DFT code's and VASP's sizes differed by over a quarter at 3 of 36 sites of Pd and 12 of 55 of Pt."], "caution": "Some of these results are doubtful; see the notes after them.", "values": {"sites": {"Mg1": {"Vzz_1e21_V_per_m2": -0.22, "asymmetry": 0.0, "Vzz_axis": "along c", "isotope": "25Mg", "quadrupole_coupling_size_MHz": 1.07, "highest_NQR_line_MHz": 0.322}, "Mg2": {"Vzz_1e21_V_per_m2": 0.22, "asymmetry": 0.0, "Vzz_axis": "along c", "isotope": "25Mg", "quadrupole_coupling_size_MHz": 1.07, "highest_NQR_line_MHz": 0.322}, "Pd": {"Vzz_1e21_V_per_m2": 2.35, "asymmetry": 0.0, "isotope": "105Pd", "quadrupole_coupling_size_MHz": 37.5, "highest_NQR_line_MHz": 11.2}, "Sn": {"Vzz_1e21_V_per_m2": -6.02, "asymmetry": 0.0}}}, "structure": {"cell": {"a": 3.111, "c": 11.323}, "sites": [["Mg", "1a", 0, 0, 0], ["Mg", "2g", 0, 0, 0.2877], ["Pd", "2h", 0.5, 0.5, 0.1457], ["Sn", "1d", 0.5, 0.5, 0.5]], "relaxed_in": "r²SCAN", "starting_structure": "a calculated one from the Alexandria database"}, "ground_state": {"method": "r²SCAN", "program": "our DFT code", "energy_above_hull_meV_per_atom": 43, "magnetic_order": "none"}, "notes_on_the_results": {"notes": ["At Mg1, a coarser mesh of k-points changes the gradient by 9%.", "At Mg2, a coarser mesh of k-points changes the gradient by 6%.", "At Pd and Sn, a coarser mesh of k-points may change the gradient by up to a quarter, or by 0.04 × 10²¹ V/m² where it is small."]}, "run_times": {"this_property": ["Our DFT code, r²SCAN single point with electric field gradients (6 atoms, 3,380 k-points): 11 s on 16 vCPUs (AMD EPYC).", "Our DFT code, r²SCAN single point with electric field gradients (6 atoms, 1,600 k-points): 24 s on 4 vCPUs (AMD EPYC).", "Together these used 4.5 vCPU-minutes."]}}